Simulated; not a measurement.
{"formula": "RbMnTe2", "space_group": "I-4m2", "property": "band gap", "method": {"name": "HSE06, without phonons or spin–orbit coupling", "program": "dft", "known_error": "In our tests HSE06 and r²SCAN disagreed on which magnets are half-metals, as on Co₂MnSi and Co₂FeSi, and we have no test of one spin's gap against measurement."}, "notes": ["HSE06 exaggerates a metal's splitting of the spins, and can make a half-metal of one that really has no such gap, or no moments.", "The calculation keeps the crystal's symmetry, so it could miss a gap that needs orbitals or charges to order, or atoms to pair.", "The remaining notes are on the crystal's structure and ground state.", "A real form can lie above another if it is made at high pressure or temperature. DFT can also misrank two forms, as r²SCAN puts rutile above anatase, and hcp Co above bcc.", "r²SCAN+rVV10 can give a metal moments that are too large, or that the real one lacks, and can choose the wrong order."], "caution": "The crystal's structure or ground state is in some doubt; see the notes after the results.", "values": {"band_gap_eV": 0.0, "gap_of_one_spin_eV": 2.88}, "structure": {"cell": {"a": 4.304, "c": 14.893}, "sites": [["Rb", "2a", 0, 0, 0], ["Mn", "2c", 0, 0.5, 0.25], ["Te", "4e", 0, 0, 0.3542]], "relaxed_in": "r²SCAN+rVV10", "starting_structure": "a calculated one from the Materials Project"}, "ground_state": {"method": "r²SCAN+rVV10", "program": "dft", "energy_above_hull_meV_per_atom": 138, "band_gap_eV": 0.0, "band_gap_with_spin_orbit_eV": 0.0, "magnetic_order": "ferromagnetic"}, "notes_on_the_results": {"notes": ["It is a half-metal in HSE06: the minority spin has a gap of 2.88 eV, with the Fermi level about 0.6 eV above the gap's lower edge.", "In r²SCAN+rVV10 it is a half-metal too.", "The remaining notes are on the crystal's structure and ground state.", "Another structure of this formula, one from Alexandria in space group Pnma, lies 82 meV per atom below the crystal.", "The Mn ions lie on a symmetry axis and, by a rough count from the net moment, may have their d level partly filled, and no run started from a Jahn–Teller distortion that alternates from ion to ion. So r²SCAN+rVV10 could have missed a gap that needs such a distortion, or an order of the orbitals or charges."]}, "run_times": {"this_property": ["HSE06 single point with band energies, 3 runs (4 atoms, 147 k-points, spin-polarised): from 94 s (bands at 1 k-point) to 2.8 min (bands at 5 k-points) on 16 vCPUs (AMD EPYC), summing to 7.0 min.", "PBEsol+U single point, 2 runs (4 atoms, 25 k-points, spin-polarised): 6 to 8 s each on 4 vCPUs (AMD EPYC).", "PBEsol+U search for the lowest filling of the orbitals (4 atoms, 25 k-points, spin-polarised, light settings): 4 s on 4 vCPUs (AMD EPYC).", "Together these used 1.9 vCPU-hours."]}}